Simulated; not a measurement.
{"formula": "Hg2GeSiAs4", "space_group": "I-4", "property": "point defect", "of": {"defect": "Ge on Si's site"}, "method": {"name": "r²SCAN+rVV10 supercell at one k-point, searched from several starting structures in PBEsol, corrected for its size, and set against HSE06's band edges", "program": "VASP 6.6.1, with our DFT code for the band edges and the permittivity, and pydefect 0.10.1 for the correction", "known_error": "This sort of defect wasn't checked systematically, but donors' levels deeper than 0.1 eV were 0.4 eV from measured ones on average, and anion vacancies' 0.6 eV; formation energies were 0.5 eV off for Schottky and Frenkel pairs, nearly all in halides, and a like calculation of neutral oxygen vacancies was 0.8 eV off; those tests had no host whose gap r²SCAN closes."}, "notes": ["An electron that might trap itself beside it wasn't sought. Only the nearest neighbours are listed, so longer bonds may be left out."], "caution": "Some of these results are doubtful; see the notes after them.", "values": {"host_band_gap_eV": 0.09, "stable_charges": [0], "transition_levels": [], "formation_energy_with_fermi_level_at_valence_band_top_eV": {"0": 0.07}, "formation_energy_with_fermi_level_in_mid_gap_eV": 0.07, "growth_for_these_energies": {"favours_the_defect": "most", "chemical_potentials_from_elements_at_0_K_eV": {"Ge": 0.0, "Si": -0.14}, "in_equilibrium_with": ["the phases into which the crystal would decompose, in its place", "solid GeAs₂ from the Materials Project", "solid SiAs₂ from the Materials Project"]}}, "structure": {"cell": {"a": 5.916, "c": 11.156}, "sites": [["Hg", "2a", 0, 0, 0], ["Hg", "2c", 0, 0.5, 0.25], ["Ge", "2b", 0, 0, 0.5], ["Si", "2d", 0, 0.5, 0.75], ["As", "8g", 0.2171, 0.2558, 0.6277]], "relaxed_in": "r²SCAN+rVV10", "starting_structure": "a calculated one from the Open Quantum Materials Database"}, "ground_state": {"method": "r²SCAN+rVV10", "program": "our DFT code", "energy_above_hull_meV_per_atom": 47, "magnetic_order": "none"}, "notes_on_the_results": {"notes": ["Charges from +2 to −2 were calculated, in a supercell of 48 atoms whose images lie 10.9 Å apart. There, at one mean-value k-point, away from Γ, VASP relaxed 18 defect structures with PBEsol, and then, with r²SCAN+rVV10, the best at each charge that the defect held. A relaxation stops, often at its first step in the second functional, once it is predicted to gain under 4 meV more in the first or 8 meV in the second, and that gain is counted. One that runs out of steps may have up to 50 meV left. The size correction (after Kumagai and Oba) uses a static permittivity of 24, from our DFT code's perturbation theory with r²SCAN. That functional gives this crystal next to no gap, so the permittivity is a rough one, from a coarse k-mesh that avoids the points of high symmetry.", "Aligned by the mean electrostatic potential, HSE06's valence-band top lies 0.12 eV below r²SCAN+rVV10's, and its conduction-band bottom 0.05 eV below r²SCAN+rVV10's, whose gap is 0.02 eV with the supercell's settings. Since its bands meet or nearly do, r²SCAN+rVV10's edges needn't be the same states as HSE06's, so whatever rests on them is rough. Spin–orbit coupling is left out, and may narrow that gap by up to a few tenths of an eV. Unless it is said below, a deep level stays put while those edges move, so its depth changes by that edge's shift.", "The defect is neutral at every Fermi level, with no level in the gap.", "At a charge of 0, it has 4 As at 2.44 Å, where Si had 4 As at 2.37 Å.", "These energies put the crystal 47 meV per atom above its competing phases of other formulas, so it is taken as level with them, which narrows the chemical potentials' range or fixes them.", "At a charge of −2 at least one starting structure didn't settle, or rearranged the whole cell, and is left out.", "With the Fermi level at the valence-band top, the formation energy is 1.17 eV at a charge of +2 and 2.75 eV at −2. By these runs those charges are never stable, and in a larger cell the defect may not keep them.", "The remaining notes are on the crystal's structure and ground state.", "The ground state's bands, in r²SCAN+rVV10, touch or overlap only slightly, and that functional can close a real gap."]}, "run_times": {"this_property": ["Our DFT code, r²SCAN single point, 2 runs (8 atoms): 8 s (4×4×4 k-mesh) and 14 s (200 k-points) on 4 vCPUs (AMD EPYC).", "Our DFT code, r²SCAN single point with band energies, 5 runs (8 atoms): from 7 s (5×5×5 k-mesh, bands at 4 k-points) to 30 s (128 k-points, bands at 98 k-points) on 4 vCPUs (AMD EPYC), summing to 80 s.", "Our DFT code, r²SCAN single point with band energies (8 atoms, 128 k-points, bands at 545 k-points): 30 s on 16 vCPUs (AMD EPYC).", "Our DFT code, HSE06 single point with band energies, 4 runs (8 atoms, 75 k-points, bands at 3 k-points): 66 s to 1.8 min each on 16 vCPUs (AMD EPYC), summing to 5.3 min.", "Our DFT code, r²SCAN DFPT permittivity and Born charges with their ground state (8 atoms, 4×4×4 k-mesh): 3.0 min on 16 vCPUs (AMD EPYC).", "Our DFT code, r²SCAN DFPT Γ-point phonons with their ground state (8 atoms, 4×4×4 k-mesh): 11 min on 16 vCPUs (AMD EPYC).", "pydefect, finite-size charge corrections, 16 runs: 2 to 3 s each on 4 vCPUs (AMD EPYC), summing to 35 s.", "Its runs, timed or not, include those on the perfect crystal, and any on an element, but not those behind its hull of competing phases."]}}